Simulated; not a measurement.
{"formula": "Ca2CoSi", "space_group": "Fmm2", "property": "Bader charges", "method": {"name": "r²SCAN+rVV10, with Bader's analysis of the density", "program": "our DFT code", "known_error": "In our tests on over 100 crystals, our DFT code's and VASP's mean charges of an element differed by 0.01 e in the median, and by about 0.3 e at most, in perchlorates, where our DFT code's match a calculation with all the electrons."}, "notes": ["A Bader charge is not an oxidation state: in a salt it's usually smaller, and in an alloy it also counts how the atoms share the space.", "Our own script averages the atoms' charges, and gives any maximum of the density on a bond between two like atoms of a non-metal or metalloid to those atoms.", "Electrons between the atoms, as in an electride, count as an atom's unless the density has a maximum there.", "The remaining notes are on the crystal's structure and ground state.", "r²SCAN puts the magnetic metals Cr, Fe and Co too low in energy beside many of their compounds, so one that has been made can seem unstable, most of all where that element is among its competing phases."], "caution": "The crystal's structure or ground state is in some doubt; see the notes after the results.", "values": {"mean_charges_e": {"Ca": 1.03, "Co": -1.28, "Si": -0.78}, "mean_basin_volumes_Å3": {"Ca": 25.1, "Co": 27.6, "Si": 25.2}}, "structure": {"cell": {"a": 3.983, "b": 15.227, "c": 6.796}, "sites": [["Ca", "8c", 0, 0.1292, 0], ["Co", "4a", 0, 0, 0.3336], ["Si", "4a", 0, 0, 0.6676]], "relaxed_in": "r²SCAN+rVV10", "starting_structure": "a calculated one from the Alexandria database"}, "ground_state": {"method": "r²SCAN+rVV10", "program": "our DFT code", "energy_above_hull_meV_per_atom": 161, "magnetic_order": "antiferromagnetic"}, "notes_on_the_results": {"notes": ["The remaining notes are on the crystal's structure and ground state.", "Only some starts reach its moments, and DFT often gives such a metal moments that the real one lacks, so this one's may not be real.", "In its magnetic order, a distortion shifts atoms by up to 0.02 Å, which is averaged out in the structure that is given."]}, "run_times": {"this_property": ["Our DFT code, r²SCAN+rVV10 single point with Bader charges (16 atoms, 640 k-points, spin-polarised): 6.2 min on 16 vCPUs (Intel Xeon)."]}}